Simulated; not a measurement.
{"formula": "CrRh3Ir2", "space_group": "P2_1/m", "property": "magnetic ground state among collinear orders", "method": {"name": "r²SCAN", "program": "dft", "known_error": "On metals of V to Ni other than oxides and halides in our tests, it told rightly whether a magnet has a net moment or is an antiferromagnet in 82 of 96, made strong magnets' net moments 14% too large on average, and gave moments to 13 of 22 that have no magnetic order. Its competing phases and elements may have used any of our builds. Put on one zero, their energies agreed within 0.13 meV per atom in nine of ten, but about one magnetic run in fifty ended in another state."}, "notes": ["The moments are spins alone, and a site's is that within a sphere whose radius is about 0.4 of its atom's shortest bond.", "A label such as Rh1 counts that element's sites, in the structure's order.", "The values with spin–orbit coupling rest on a further run, with no atom moved and the spins started along c. All the others leave it out.", "The polarisation is averaged over about 0.1 eV.", "Moments that are too large can reverse the polarisation's sign, as they do in iron.", "r²SCAN puts the magnetic metals Cr, Fe and Co too low in energy beside many of their compounds, so one that has been made can seem unstable, most of all where that element is among its competing phases.", "In our tests r²SCAN made most magnetic metals' net moments too large, a few by over half. A weak moment can be several times too large, and even a large one may not be real."], "caution": "Some of these results are doubtful; see the notes after them.", "structure": {"cell": {"a": 5.365, "b": 3.807, "c": 8.079, "beta": 90.19}, "sites": [["Cr", "2e", 0.1269, 0.25, 0.2466], ["Rh", "2e", 0.1253, 0.25, 0.5815], ["Rh", "2e", 0.6273, 0.25, 0.2524], ["Rh", "2e", 0.6285, 0.25, 0.9117], ["Ir", "2e", 0.1249, 0.25, 0.92], ["Ir", "2e", 0.6285, 0.25, 0.5854]], "relaxed_in": "r²SCAN", "starting_structure": "a calculated one from the Alexandria database"}, "values": {"magnetic_order": "ferromagnetic", "kind_of_order_is_decided_in_this_method": true, "net_moment_μB_per_formula_unit": 0.99, "magnetisation_T": 0.14, "site_moments_μB": {"Cr": 2.44, "Rh1": -0.35, "Rh2": -0.19, "Rh3": -0.32, "Ir1": -0.4, "Ir2": -0.34}, "spin_polarisation_at_fermi_level_percent": 13, "with_spin_orbit": {"sizes_of_spin_moments_μB": {"Cr": 2.43, "Rh": {"from": 0.19, "to": 0.31}, "Ir": 0.33}, "net_spin_moment_μB_per_formula_unit": 1.14}, "without_it_on_the_same_k_points": {"sizes_of_spin_moments_μB": {"Cr": 2.43, "Rh": {"from": 0.19, "to": 0.34}, "Ir": 0.36}, "net_spin_moment_μB_per_formula_unit": 1.0}, "list_of_orders": [{"order": "parallel spins", "energy_meV_per_magnetic_atom": 0}, {"order": "spins opposed in none of the Cr–Cr pairs at 3.80 Å, all at 4.62 Å and none at 4.72 Å", "energy_meV_per_magnetic_atom": 7.9}, {"order": "spins opposed in none of the Cr–Cr pairs at 3.80 Å, none at 4.62 Å and all at 4.72 Å", "energy_meV_per_magnetic_atom": 13.4}, {"order": "spins opposed in none of the Cr–Cr pairs at 3.80 Å, all at 4.62 Å and all at 4.72 Å", "energy_meV_per_magnetic_atom": 20}, {"order": "spins opposed in all of the Cr–Cr pairs at 3.80 Å, half at 4.62 Å and half at 4.72 Å", "energy_meV_per_magnetic_atom": 22}]}, "ground_state": {"method": "r²SCAN", "program": "dft", "energy_above_hull_meV_per_atom": 39}, "notes_on_the_results": {"notes": ["By their coarse meshes of k-points, the list's energies can be several meV off.", "The opposed moments on Rh and Ir are too small to count in the order's name, and over 0.5 μB they would make it ferrimagnetic.", "This is the lowest state found from 14 collinear starts. The list's distances and energies, per Cr, are from rougher runs with fewer k-points, on the structure relaxed from parallel spins. With the two compared states relaxed and with the full k-points, the best other state lies 5.8 meV per Cr higher. The list leaves out further states, from +26 up."]}}